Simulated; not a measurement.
{"material": "GdB₂ on CdTe(110)", "family": "metallic compounds on III–V and II–VI semiconductors", "design": {"semiconductor": "CdTe", "face": "(110)", "contact": "GdB2"}, "name": "GdB₂ on CdTe(110)", "semiconductor": "CdTe", "semiconductor_face": "(110)", "contact": "GdB2", "contact_structure": "relaxed from COD 1510702", "contact_space_group": "P6/mmm", "spin": "none, so any magnetic order is left out", "terminating_element": null, "segregated_element": null, "method": "Periodic cells of alternating semiconductor and contact, each with two interfaces and its own orientation of the contact, which takes the strain. The learned potential PET-MAD chose each cell's endings and arrangement. Our DFT code then relaxed all but the semiconductor's middle in r²SCAN (PAW, 480 eV). A barrier joins r²SCAN's Fermi level to the bulk's HSE06 band edges through the electrostatic potential in that middle, with spin–orbit coupling in the valence edge. It and the interface energy are means of the cell's two interfaces. The interface energy is against the bulk semiconductor and the strained contact, whose strain energy is the learned potential's, at the chemical potentials given, which are in the middle of any range that is left free, and against the pure element for any added atoms. That with no reservoir has each cell at the potentials that favour it least, of those that the two crystals allow. A relaxation has settled once its forces are under 0.12 eV/Å and the next step promises under 0.03 eV, or once they are under 0.35 eV/Å and two steps have gained under 0.03 eV.", "check_against_measurements": {"summary": "This method failed its comparison with measurements on such contacts. Against 47 published barriers of cleanly laid contacts on III–V crystals, nearly all pure metals and two on an antimony-covered face, it was 0.30 eV off (root mean square), and 0.19 eV too low on average. The difference between two contacts on one crystal was 0.22 eV off, which is worse than the 0.17 eV of predicting none, though the difference between two semiconductors under one metal did beat that. These compounds, the ordered alloys and interface energies are unchecked. So these values are this method's, and aren't known to be a real contact's.", "properties": {}}, "known_limit": "Where our DFT code holds a lanthanide's 4f shell in the core, it uses pslibrary's PAW files with an added f projector. That projector was set by agreement with VASP, so a repeat in VASP isn't wholly independent.", "notes": ["with one cell, the barrier is that of the arrangement found, and another search could give a different one", "the 4f electrons of Gd are held in the core, as for a trivalent atom", "every interface is clean and at 0 K; the search lets the outer 3 to 4 Å of each crystal mix, which for a reactive metal can take up most or all of the contact, as that may be only 11 Å thick", "the search is short and can miss the lowest arrangement, and the barriers have no image lowering or band bending", "the k-mesh is shifted to leave out the zone's centre, so states at a band's very edge aren't sampled; a negative barrier means that the Fermi level lies in the band, and its size is rough", "VASP supplied the band edges' small steps from the k-mesh to the true extrema, and the spin–orbit shift", "the learned potential was given Y in place of Gd", "the comparison with measurements above has no II–VI crystal; in a separate one, electron barriers on ZnS, ZnTe and CdTe were nearly 0.4 eV too low"], "caution": "Some of these results are doubtful; see the notes after them.", "electron_barrier_eV": 0.01, "hole_barrier_eV": 1.24, "hse06_band_gap_eV": 1.24, "interface_energy_J_per_m2": 0.21, "interface_energy_with_no_reservoir_J_per_m2": 1.03, "values_are": "means over the cells", "cells_without_a_result": 0, "barrier_standard_error_eV": 0.14, "barrier_standard_error_is": "from the 0.14 eV by which such a contact's cells usually scatter", "chemical_potentials_against_the_elements_eV": {"Cd": -0.57, "Te": -0.57, "Gd": -0.86, "B": -0.43}, "cells": [{"contact_face": "(10-11)", "contact_strains_percent": [-1.0, -4.9], "area_angstrom2": 60.9, "formula": "B44Cd22Gd26Te27", "electron_barrier_eV": 0.01, "hole_barrier_eV": 1.24, "interface_energy_J_per_m2": 0.21, "rough_electron_barriers_at_the_semiconductors_upper_and_lower_faces_from_the_field_in_its_middle_eV": [0.11, -0.1], "k_mesh": [4, 4, 1], "largest_force_eV_per_angstrom": 0.141, "relaxation_settled": true, "thickest_mixed_layer_angstrom": 0.8, "contact_atoms": 70, "contact_atoms_over_3.6_angstrom_from_the_semiconductors": 52, "structure_from_the_learned_potential": {"lattice_angstrom": [[0.0, 6.561, 0.0], [-9.278, 0.0, 0.0], [0.131, -1.977, 43.341]], "species": ["B", "B", "B", "B", "Gd", "Gd", "Gd", "B", "B", "B", "B", "Gd", "B", "B", "B", "B", "Gd", "Gd", "Te", "Gd", "Gd", "Te", "Te", "Te", "Te", "Cd", "Cd", "Te", "Cd", "Cd", "Te", "Te", "Te", "Cd", "Cd", "Te", "Te", "Cd", "Cd", "Te", "Te", "Cd", "Cd", "Te", "Te", "Cd", "Cd", "Te", "Te", "Cd", "Cd", "Te", "Te", "Cd", "Cd", "Te", "Te", "Cd", "Cd", "Te", "Cd", "Cd", "Te", "Cd", "Te", "Te", "Te", "Gd", "Gd", "Te", "Cd", "B", "B", "B", "B", "Gd", "Gd", "Gd", "Gd", "B", "B", "B", "B", "B", "B", "B", "B", "Gd", "Gd", "Gd", "Gd", "B", "B", "B", "B", "B", "B", "B", "B", "Gd", "Gd", "Gd", "Gd", "B", "B", "B", "B", "B", "B", "B", "B", "Gd", "Gd", "Gd", "Gd", "B", "B", "B", "B"], "cartesian_positions_angstrom": [[-4.569, 3.48, -18.71], [-9.24, 1.809, -18.635], [-4.517, 0.19, -18.506], [-9.221, 5.09, -18.474], [-2.626, 1.866, -18.206], [-7.165, 0.156, -18.044], [-7.171, 3.427, -17.993], [-0.481, 0.288, -17.958], [-0.478, 3.329, -17.955], [-5.115, 5.069, -17.9], [-5.127, 1.865, -17.879], [-2.504, 5.059, -17.795], [-4.676, 3.373, -16.996], [-9.182, 5.901, -16.77], [0.034, 4.269, -16.727], [-5.556, 4.74, -16.308], [-0.433, 1.781, -15.775], [-4.512, 0.398, -15.641], [-1.943, 5.222, -14.772], [-7.937, 5.112, -14.668], [-4.405, 3.635, -14.419], [-7.061, 1.765, -14.19], [-2.533, 1.568, -13.394], [-4.905, 5.152, -11.801], [-9.194, 4.99, -11.671], [-2.419, 3.645, -11.434], [-6.994, 3.288, -11.309], [-2.302, 1.726, -9.303], [-0.01, 6.586, -9.308], [-4.569, 0.058, -9.256], [-6.941, 1.592, -9.166], [-4.62, 4.928, -7.0], [-0.021, 4.949, -6.994], [-2.308, 3.271, -6.914], [-6.97, 3.343, -6.885], [-2.32, 1.64, -4.639], [-6.959, 1.64, -4.639], [0.0, 0.0, -4.639], [-4.639, 0.0, -4.639], [0.0, 4.92, -2.32], [-4.639, 4.92, -2.32], [-6.959, 3.28, -2.32], [-2.32, 3.28, -2.32], [-6.959, 1.64, 0.0], [-2.32, 1.64, 0.0], [-4.639, 0.0, 0.0], [0.0, 0.0, 0.0], [-4.639, 4.92, 2.32], [0.0, 4.92, 2.32], [-2.32, 3.28, 2.32], [-6.959, 3.28, 2.32], [-2.32, 1.64, 4.639], [-6.959, 1.64, 4.639], [0.0, 0.0, 4.639], [-4.639, 0.0, 4.639], [0.006, 4.913, 6.98], [-4.702, 4.899, 6.935], [-6.978, 3.197, 6.984], [-2.357, 3.323, 6.928], [-2.341, 1.358, 9.034], [-8.966, 0.15, 9.12], [-4.934, -0.027, 9.207], [-6.918, 1.961, 9.507], [-3.394, 2.788, 11.052], [-4.877, 4.963, 11.635], [-9.134, 5.604, 11.782], [-5.161, 1.525, 13.114], [-2.547, 6.393, 13.186], [-7.557, 3.38, 13.39], [-1.596, 2.996, 13.587], [-7.649, 0.055, 13.906], [-7.153, 4.78, 15.618], [-2.476, 6.382, 15.728], [-7.229, 1.527, 15.763], [-2.51, 3.098, 15.815], [-5.048, 6.41, 15.827], [-5.035, 3.12, 15.83], [-0.438, 4.79, 15.888], [-0.444, 1.47, 15.93], [-7.688, 3.143, 16.274], [-3.027, 4.747, 16.367], [-3.022, 1.472, 16.406], [-7.666, 6.422, 16.427], [-4.162, 4.758, 17.847], [-4.162, 1.475, 17.847], [-8.81, 3.145, 17.87], [-8.791, 6.402, 17.884], [-6.735, 4.761, 18.232], [-6.731, 1.498, 18.254], [-2.101, 6.397, 18.282], [-2.085, 3.123, 18.312], [-4.704, 3.126, 18.607], [-4.707, 6.399, 18.612], [-0.055, 4.764, 18.628], [-0.057, 1.49, 18.63], [-1.146, 4.767, 20.192], [-1.143, 1.484, 20.193], [-5.796, 6.4, 20.17], [-5.791, 3.126, 20.173], [-3.743, 1.485, 20.56], [-3.742, 4.766, 20.562], [-8.375, 3.126, 20.576], [-8.375, 6.404, 20.572], [-1.689, 6.404, 20.967], [-1.693, 3.129, 20.968], [-6.332, 1.485, 20.957], [-6.333, 4.76, 20.948], [-2.776, 6.402, 22.497], [-2.798, 3.134, 22.511], [-7.42, 1.481, 22.532], [-7.425, 4.759, 22.538], [-5.386, 3.138, 22.865], [-5.39, 6.393, 22.865], [-0.754, 4.743, 22.878], [-0.749, 1.506, 22.876], [-3.328, 1.503, 23.228], [-3.326, 4.756, 23.277], [-7.932, 3.114, 23.299], [-7.964, 6.398, 23.262]]}, "structure_relaxed_in_r2scan": {"lattice_angstrom": [[0.0, 6.561, 0.0], [-9.278, 0.0, 0.0], [0.214, -2.015, 43.525]], "species": ["B", "B", "B", "B", "Gd", "Gd", "Gd", "B", "B", "B", "B", "Gd", "B", "B", "B", "B", "Gd", "Gd", "Te", "Gd", "Gd", "Te", "Te", "Te", "Te", "Cd", "Cd", "Te", "Cd", "Cd", "Te", "Te", "Te", "Cd", "Cd", "Te", "Te", "Cd", "Cd", "Te", "Te", "Cd", "Cd", "Te", "Te", "Cd", "Cd", "Te", "Te", "Cd", "Cd", "Te", "Te", "Cd", "Cd", "Te", "Te", "Cd", "Cd", "Te", "Cd", "Cd", "Te", "Cd", "Te", "Te", "Te", "Gd", "Gd", "Te", "Cd", "B", "B", "B", "B", "Gd", "Gd", "Gd", "Gd", "B", "B", "B", "B", "B", "B", "B", "B", "Gd", "Gd", "Gd", "Gd", "B", "B", "B", "B", "B", "B", "B", "B", "Gd", "Gd", "Gd", "Gd", "B", "B", "B", "B", "B", "B", "B", "B", "Gd", "Gd", "Gd", "Gd", "B", "B", "B", "B"], "cartesian_positions_angstrom": [[-4.584, 3.515, -18.78], [-9.246, 1.83, -18.735], [-4.549, 0.23, -18.642], [-9.229, 5.122, -18.554], [-2.619, 1.878, -18.279], [-7.184, 0.19, -18.131], [-7.198, 3.475, -18.102], [-0.52, 0.311, -18.034], [-0.528, 3.366, -18.042], [-5.116, 5.119, -17.959], [-5.129, 1.89, -17.991], [-2.512, 5.077, -17.821], [-4.757, 3.302, -17.01], [-9.196, 5.918, -16.844], [0.001, 4.283, -16.792], [-5.541, 4.726, -16.35], [-0.449, 1.833, -15.817], [-4.581, 0.435, -15.742], [-1.918, 5.161, -14.817], [-7.955, 5.099, -14.726], [-4.394, 3.634, -14.39], [-7.088, 1.754, -14.168], [-2.543, 1.502, -13.404], [-4.844, 5.089, -11.709], [-9.172, 4.971, -11.65], [-2.367, 3.587, -11.487], [-6.982, 3.232, -11.393], [-2.276, 1.692, -9.294], [0.013, 6.548, -9.304], [-4.565, 0.047, -9.249], [-6.933, 1.582, -9.172], [-4.609, 4.918, -6.971], [-0.01, 4.93, -6.963], [-2.302, 3.257, -6.944], [-6.957, 3.329, -6.922], [-2.32, 1.64, -4.639], [-6.959, 1.64, -4.639], [0.0, 0.0, -4.639], [-4.639, 0.0, -4.639], [0.0, 4.92, -2.32], [-4.639, 4.92, -2.32], [-6.959, 3.28, -2.32], [-2.32, 3.28, -2.32], [-6.959, 1.64, 0.0], [-2.32, 1.64, 0.0], [-4.639, 0.0, 0.0], [0.0, 0.0, 0.0], [-4.639, 4.92, 2.32], [0.0, 4.92, 2.32], [-2.32, 3.28, 2.32], [-6.959, 3.28, 2.32], [-2.32, 1.64, 4.639], [-6.959, 1.64, 4.639], [0.0, 0.0, 4.639], [-4.639, 0.0, 4.639], [0.025, 4.924, 6.964], [-4.677, 4.896, 6.903], [-6.966, 3.223, 6.968], [-2.332, 3.324, 6.95], [-2.292, 1.361, 9.022], [-8.915, 0.166, 9.117], [-4.884, -0.005, 9.171], [-6.867, 1.974, 9.457], [-3.399, 2.752, 11.06], [-4.836, 4.974, 11.554], [-9.115, 5.542, 11.716], [-5.164, 1.499, 13.107], [-2.501, 6.403, 13.128], [-7.57, 3.35, 13.442], [-1.634, 3.02, 13.588], [-7.736, 0.045, 13.92], [-7.198, 4.77, 15.673], [-2.531, 6.368, 15.791], [-7.26, 1.509, 15.81], [-2.55, 3.085, 15.871], [-5.125, 6.402, 15.791], [-5.08, 3.108, 15.844], [-0.503, 4.764, 15.905], [-0.511, 1.458, 15.927], [-7.73, 3.132, 16.346], [-3.083, 4.758, 16.448], [-3.071, 1.449, 16.474], [-7.72, 6.404, 16.507], [-4.188, 4.751, 17.89], [-4.192, 1.467, 17.882], [-8.832, 3.128, 17.906], [-8.822, 6.39, 17.922], [-6.748, 4.75, 18.285], [-6.744, 1.49, 18.31], [-2.116, 6.392, 18.358], [-2.109, 3.11, 18.356], [-4.722, 3.116, 18.661], [-4.743, 6.392, 18.647], [-0.082, 4.75, 18.686], [-0.077, 1.476, 18.679], [-1.144, 4.751, 20.259], [-1.144, 1.477, 20.254], [-5.796, 6.39, 20.229], [-5.78, 3.119, 20.239], [-3.74, 1.47, 20.62], [-3.74, 4.762, 20.632], [-8.369, 3.117, 20.626], [-8.371, 6.391, 20.638], [-1.67, 6.395, 21.047], [-1.69, 3.119, 21.033], [-6.328, 1.48, 21.027], [-6.325, 4.752, 21.018], [-2.732, 6.397, 22.586], [-2.774, 3.114, 22.554], [-7.391, 1.48, 22.604], [-7.397, 4.75, 22.599], [-5.34, 3.132, 22.954], [-5.359, 6.394, 22.954], [-0.726, 4.717, 22.96], [-0.718, 1.505, 22.961], [-3.289, 1.498, 23.325], [-3.291, 4.749, 23.359], [-7.877, 3.106, 23.409], [-7.937, 6.39, 23.36]]}}], "notes_on_the_results": {"notes": ["in cell 1 the two interfaces together are rich in the semiconductor's anions, as the search could choose among a face's endings and add atoms; a real contact with fewer to draw on could have another barrier", "at electron barriers under 0.12 eV the Fermi level is inside r²SCAN's own conduction band, whose electrons may hold the barrier up", "the search could add or remove atoms at the chemical potentials given, as if from a reservoir, and the interface energy includes what that gained; had the two crystals been their only source, with pure elements left over, the same cells would give 1.03 J/m², or less if those elements reacted in turn", "the calculated gap is 0.2 to 0.4 eV narrower than the measured one"]}, "run_times": ["structure search with the learned potential PET-MAD, 4 runs (119 to 171 atoms): 344 to 788 s each on 16 vCPUs (AMD EPYC, Intel Xeon).", "r²SCAN relaxation in our DFT code (119 atoms): 963 s on 16 vCPUs (AMD EPYC).", "r²SCAN single point in our DFT code (119 atoms): 687 s on 16 vCPUs (AMD EPYC)."]}